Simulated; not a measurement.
{"formula": "Y3CuSnS7", "space_group": "P6_3", "property": "refractive index and optical absorption", "method": {"name": "r²SCAN by independent particles, moved to HSE06's gap, without excitons, local fields, phonons or spin–orbit coupling", "program": "dft", "known_error": "In our tests on 54 crystals with direct gaps over 1.2 eV, it missed the refractive index measured below the gap by 3% on average, while Abbe numbers were about a quarter too high, and absorption near the edge was often only half the measured."}, "notes": ["The onsets share the error of HSE06's gap. In our tests on 80 compounds of Cu or Ag, HSE06 missed the measured gap by 0.35 eV on average, and was usually too narrow.", "Coordinates of k are in the reciprocal axes of the conventional cell.", "The remaining notes are on the crystal's structure and ground state.", "r²SCAN puts Cu's and Ag's filled d levels too high, so such a compound's gap is typically 0.6 to 1.1 eV too narrow, and can close."], "values": {"refractive_index_at_long_wavelengths": 2.59, "electronic_permittivity": 6.71, "refractive_index_at_589_nm": 2.77, "refractive_index_at_589_nm_by_polarisation": {"across c": 2.78, "along c": 2.75}, "birefringence_at_long_wavelengths": 0.019, "birefringence_at_589_nm": 0.036, "abbe_number": null, "onset_of_direct_absorption_at_1_per_μm_eV": 2.77, "onset_above_band_gap_eV": 0.22, "onset_of_direct_absorption_at_10_per_μm_eV": 3.17, "direct_absorption_at_589_nm_per_μm": 0, "efficiency_of_an_ideal_solar_cell_0.5_μm_thick_by_direct_absorption_percent": 7.4}, "structure": {"cell": {"a": 9.736, "c": 6.259}, "sites": [["Y", "6c", 0.1526, 0.3602, 0], ["Cu", "2a", 0, 0, 0.3847], ["Sn", "2b", "1/3", "2/3", 0.5648], ["S", "2b", "1/3", "2/3", 0.184], ["S", "6c", 0.0831, 0.5612, 0.7449], ["S", "6c", 0.1161, 0.2607, 0.4173]], "relaxed_in": "r²SCAN", "starting_structure": "a calculated one from the Materials Project"}, "ground_state": {"method": "r²SCAN", "program": "dft", "energy_above_hull_meV_per_atom": 15, "magnetic_order": "none"}, "notes_on_the_results": {"notes": ["Every transition is moved up by 0.71 eV, which makes the least direct gap 2.55 eV, as in HSE06. That is also its band gap.", "The transition across r²SCAN's least direct gap, at a point near k = (0, 0, 0.36), is forbidden or nearly so: its Kane energy 2|p|²/m is under 0.01 eV. The first transition at that point whose mean Kane energy is 1 eV or more lies 1.42 eV higher.", "Some polarisation reaches 1 per μm at 2.74 eV, and at 2.94 eV all of them do, a spread of 0.20 eV. By axis, it is first reached at 2.74 eV across c and 2.94 eV along c.", "Up to 10 eV, the mean ε₂, smoothed, has peaks of 1.8 at 3.2 eV, 9.1 at 4.4 eV and 9.8 at 6.4 eV.", "The mean index rises by 0.1802 from 656 to 486 nm, for an Abbe number of 9.8, which doesn't count, since the crystal absorbs at or near those wavelengths.", "Sunlight (AM1.5G) offers 5.6 mA/cm² above the band gap of 2.55 eV, of which a film 500 nm thick on a mirror, with no reflection at its front, absorbs 3.6. With only the radiative loss of a perfect absorber with that gap, a film's efficiency would be 7.4%."]}, "run_times": {"this_property": ["HSE06 single point with band energies (24 atoms, 36 k-points, bands at 2 k-points): 65 s on 16 vCPUs (AMD EPYC).", "r²SCAN single point with independent-particle optics, 2 runs (24 atoms, 45 k-points): 49 s (1 k-point for the optics, 70 empty bands) and 15 min (127 empty bands) on 4 vCPUs (AMD EPYC).", "Together these used 79 vCPU-minutes."]}}